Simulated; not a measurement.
{"formula": "SrPbGeO4", "space_group": "P2_12_12_1", "property": "infrared spectrum", "method": {"name": "r²SCAN, from the harmonic vibrations at Γ and the Born charges", "program": "dft", "known_error": "In our tests of r²SCAN on 200 measured infrared and Raman lines of 41 crystals, half of the frequencies were within 1.6% and nine in ten within 7%, soft ones worst, but no intensity was compared with a measurement."}, "notes": ["By symmetry, the optical modes are 21A, seen in Raman spectra alone; and 20B1 + 20B2 + 20B3, seen in both Raman and infrared spectra.", "Only a few kinds of bond are examined in naming a mode's motion, so it may also stretch others.", "The lines are at their harmonic, transverse frequencies. Stability away from Γ wasn't calculated. Intensities are areas, averaged over directions and for a mole of the formula as it's written. A relative one has the largest as 100, and is null where symmetry forbids the line. Brackets give the direction of the field that is absorbed. Only the main shares of the kinetic energy are given.", "The values leave out spin–orbit coupling.", "The remaining notes are on the crystal's structure and ground state.", "The gap in r²SCAN is typically 20 to 30% too narrow, by our tests.", "With spin–orbit coupling a gap in r²SCAN is usually too narrow, so it needn't be nearer the real one than the gap without."], "caution": "Some of these results are doubtful; see the notes after them.", "values": {"infrared_active_lines": 60, "strongest_line_cm-1": 706, "its_intensity_km_per_mol": 460, "total_intensity_km_per_mol": 4649, "highest_polar_longitudinal_frequency_cm-1": 799, "lines": [{"frequency_cm-1": 46, "symmetry": "A", "relative_intensity": null, "raman_active": true, "kinetic_energy": "Pb 89%"}, {"frequency_cm-1": 47, "symmetry": "B2 (∥ b)", "relative_intensity": 2, "raman_active": true, "kinetic_energy": "Pb 83%"}, {"frequency_cm-1": 55, "symmetry": "B3 (∥ a)", "relative_intensity": 1, "raman_active": true, "kinetic_energy": "Pb 80%"}, {"frequency_cm-1": 56, "symmetry": "B1 (∥ c)", "relative_intensity": 3, "raman_active": true, "kinetic_energy": "Pb 70%"}, {"frequency_cm-1": 59, "symmetry": "A", "relative_intensity": null, "raman_active": true, "kinetic_energy": "Pb 62%, Sr 16%, O 16%"}, {"frequency_cm-1": 64, "symmetry": "B3 (∥ a)", "relative_intensity": 1, "raman_active": true, "kinetic_energy": "Pb 86%"}, {"frequency_cm-1": 65, "symmetry": "B1 (∥ c)", "relative_intensity": 0, "raman_active": true, "kinetic_energy": "Pb 68%, Sr 19%"}, {"frequency_cm-1": 67, "symmetry": "A", "relative_intensity": null, "raman_active": true, "kinetic_energy": "Pb 78%"}, {"frequency_cm-1": 73, "symmetry": "B1 (∥ c)", "relative_intensity": 7, "raman_active": true, "kinetic_energy": "Pb 51%, O 19%, Sr 15%"}, {"frequency_cm-1": 79, "symmetry": "B2 (∥ b)", "relative_intensity": 3, "raman_active": true, "kinetic_energy": "Pb 85%"}, {"frequency_cm-1": 95, "symmetry": "B3 (∥ a)", "relative_intensity": 10, "raman_active": true, "kinetic_energy": "Pb 42%, O 30%"}, {"frequency_cm-1": 97, "symmetry": "B2 (∥ b)", "relative_intensity": 0, "raman_active": true, "kinetic_energy": "Sr 63%, O 17%"}, {"frequency_cm-1": 101, "symmetry": "A", "relative_intensity": null, "raman_active": true, "kinetic_energy": "O 38%, Pb 30%, Sr 20%"}, {"frequency_cm-1": 105, "symmetry": "A", "relative_intensity": null, "raman_active": true, "kinetic_energy": "Sr 78%"}, {"frequency_cm-1": 110, "symmetry": "B2 (∥ b)", "relative_intensity": 0, "raman_active": true, "kinetic_energy": "Pb 37%, Sr 33%, O 18%"}, {"frequency_cm-1": 116, "symmetry": "A", "relative_intensity": null, "raman_active": true, "kinetic_energy": "Sr 64%, O 15%"}, {"frequency_cm-1": 123, "symmetry": "B1 (∥ c)", "relative_intensity": 0, "raman_active": true, "kinetic_energy": "Sr 35%, Pb 30%, Ge 22%"}, {"frequency_cm-1": 130, "symmetry": "B2 (∥ b)", "relative_intensity": 0, "raman_active": true, "kinetic_energy": "Sr 55%, O 22%, Ge 17%"}, {"frequency_cm-1": 130, "symmetry": "B1 (∥ c)", "relative_intensity": 9, "raman_active": true, "kinetic_energy": "O 59%, Ge 28%", "motion": "shifts GeO₄ groups"}, {"frequency_cm-1": 134, "symmetry": "B3 (∥ a)", "relative_intensity": 11, "raman_active": true, "kinetic_energy": "Sr 58%, O 21%, Ge 17%"}, {"frequency_cm-1": 142, "symmetry": "A", "relative_intensity": null, "raman_active": true, "kinetic_energy": "Sr 67%, O 19%"}, {"frequency_cm-1": 144, "symmetry": "B2 (∥ b)", "relative_intensity": 1, "raman_active": true, "kinetic_energy": "Sr 89%"}, {"frequency_cm-1": 152, "symmetry": "B3 (∥ a)", "relative_intensity": 3, "raman_active": true, "kinetic_energy": "Sr 59%, Ge 19%, O 18%"}, {"frequency_cm-1": 152, "symmetry": "A", "relative_intensity": null, "raman_active": true, "kinetic_energy": "O 66%, Ge 19%"}, {"frequency_cm-1": 153, "symmetry": "B1 (∥ c)", "relative_intensity": 39, "raman_active": true, "kinetic_energy": "Sr 54%, O 31%"}, {"frequency_cm-1": 162, "symmetry": "B3 (∥ a)", "relative_intensity": 3, "raman_active": true, "kinetic_energy": "O 70%, Ge 19%"}, {"frequency_cm-1": 165, "symmetry": "B3 (∥ a)", "relative_intensity": 10, "raman_active": true, "kinetic_energy": "Sr 63%, O 25%"}, {"frequency_cm-1": 170, "symmetry": "B2 (∥ b)", "relative_intensity": 46, "raman_active": true, "kinetic_energy": "O 36%, Ge 29%, Sr 23%"}, {"frequency_cm-1": 171, "symmetry": "B3 (∥ a)", "relative_intensity": 6, "raman_active": true, "kinetic_energy": "O 64%, Sr 21%", "motion": "turns GeO₄ groups"}, {"frequency_cm-1": 177, "symmetry": "A", "relative_intensity": null, "raman_active": true, "kinetic_energy": "O 64%, Sr 20%"}, {"frequency_cm-1": 182, "symmetry": "B1 (∥ c)", "relative_intensity": 5, "raman_active": true, "kinetic_energy": "Sr 88%"}, {"frequency_cm-1": 188, "symmetry": "B2 (∥ b)", "relative_intensity": 1, "raman_active": true, "kinetic_energy": "O 58%, Ge 38%"}, {"frequency_cm-1": 188, "symmetry": "A", "relative_intensity": null, "raman_active": true, "kinetic_energy": "Ge 44%, O 37%", "motion": "shifts GeO₄ groups"}, {"frequency_cm-1": 188, "symmetry": "B1 (∥ c)", "relative_intensity": 6, "raman_active": true, "kinetic_energy": "O 66%, Ge 15%"}, {"frequency_cm-1": 197, "symmetry": "B2 (∥ b)", "relative_intensity": 8, "raman_active": true, "kinetic_energy": "O 55%, Ge 34%"}, {"frequency_cm-1": 200, "symmetry": "B1 (∥ c)", "relative_intensity": 25, "raman_active": true, "kinetic_energy": "O 46%, Sr 29%, Ge 20%"}, {"frequency_cm-1": 201, "symmetry": "A", "relative_intensity": null, "raman_active": true, "kinetic_energy": "O 71%, Ge 24%"}, {"frequency_cm-1": 203, "symmetry": "B1 (∥ c)", "relative_intensity": 4, "raman_active": true, "kinetic_energy": "O 80%", "motion": "turns GeO₄ groups"}, {"frequency_cm-1": 207, "symmetry": "B3 (∥ a)", "relative_intensity": 28, "raman_active": true, "kinetic_energy": "O 41%, Sr 29%, Ge 26%"}, {"frequency_cm-1": 208, "symmetry": "B3 (∥ a)", "relative_intensity": 0, "raman_active": true, "kinetic_energy": "O 66%, Ge 25%"}, {"frequency_cm-1": 211, "symmetry": "B2 (∥ b)", "relative_intensity": 9, "raman_active": true, "kinetic_energy": "O 90%", "motion": "turns GeO₄ groups"}, {"frequency_cm-1": 222, "symmetry": "B1 (∥ c)", "relative_intensity": 0, "raman_active": true, "kinetic_energy": "O 78%", "motion": "turns GeO₄ groups"}, {"frequency_cm-1": 231, "symmetry": "B3 (∥ a)", "relative_intensity": 2, "raman_active": true, "kinetic_energy": "O 65%, Ge 21%"}, {"frequency_cm-1": 234, "symmetry": "B2 (∥ b)", "relative_intensity": 6, "raman_active": true, "kinetic_energy": "O 83%", "motion": "turns GeO₄ groups"}, {"frequency_cm-1": 239, "symmetry": "A", "relative_intensity": null, "raman_active": true, "kinetic_energy": "O 82%", "motion": "turns GeO₄ groups"}, {"frequency_cm-1": 286, "symmetry": "A", "relative_intensity": null, "raman_active": true, "kinetic_energy": "O 94%", "motion": "bends GeO₄ groups"}, {"frequency_cm-1": 291, "symmetry": "B3 (∥ a)", "relative_intensity": 1, "raman_active": true, "kinetic_energy": "O 92%", "motion": "bends GeO₄ groups"}, {"frequency_cm-1": 302, "symmetry": "A", "relative_intensity": null, "raman_active": true, "kinetic_energy": "O 92%", "motion": "bends GeO₄ groups"}, {"frequency_cm-1": 307, "symmetry": "B2 (∥ b)", "relative_intensity": 17, "raman_active": true, "kinetic_energy": "O 96%", "motion": "bends GeO₄ groups"}, {"frequency_cm-1": 321, "symmetry": "B1 (∥ c)", "relative_intensity": 48, "raman_active": true, "kinetic_energy": "O 92%", "motion": "bends GeO₄ groups"}, {"frequency_cm-1": 328, "symmetry": "B3 (∥ a)", "relative_intensity": 28, "raman_active": true, "kinetic_energy": "O 83%, Ge 15%", "motion": "bends GeO₄ groups"}, {"frequency_cm-1": 329, "symmetry": "B2 (∥ b)", "relative_intensity": 78, "raman_active": true, "kinetic_energy": "O 73%, Ge 26%", "motion": "bends GeO₄ groups"}, {"frequency_cm-1": 338, "symmetry": "A", "relative_intensity": null, "raman_active": true, "kinetic_energy": "O 77%, Ge 21%", "motion": "bends GeO₄ groups"}, {"frequency_cm-1": 340, "symmetry": "B1 (∥ c)", "relative_intensity": 0, "raman_active": true, "kinetic_energy": "O 77%, Ge 20%", "motion": "bends GeO₄ groups"}, {"frequency_cm-1": 352, "symmetry": "B1 (∥ c)", "relative_intensity": 49, "raman_active": true, "kinetic_energy": "O 73%, Ge 24%", "motion": "bends GeO₄ groups"}, {"frequency_cm-1": 358, "symmetry": "B3 (∥ a)", "relative_intensity": 45, "raman_active": true, "kinetic_energy": "O 85%", "motion": "bends GeO₄ groups"}, {"frequency_cm-1": 372, "symmetry": "A", "relative_intensity": null, "raman_active": true, "kinetic_energy": "O 85%", "motion": "bends GeO₄ groups"}, {"frequency_cm-1": 374, "symmetry": "B2 (∥ b)", "relative_intensity": 0, "raman_active": true, "kinetic_energy": "O 93%", "motion": "bends GeO₄ groups"}, {"frequency_cm-1": 380, "symmetry": "B1 (∥ c)", "relative_intensity": 0, "raman_active": true, "kinetic_energy": "O 95%", "motion": "bends GeO₄ groups"}, {"frequency_cm-1": 381, "symmetry": "B2 (∥ b)", "relative_intensity": 5, "raman_active": true, "kinetic_energy": "O 76%, Ge 22%", "motion": "bends GeO₄ groups"}, {"frequency_cm-1": 393, "symmetry": "A", "relative_intensity": null, "raman_active": true, "kinetic_energy": "O 71%, Ge 26%", "motion": "bends GeO₄ groups"}, {"frequency_cm-1": 394, "symmetry": "B1 (∥ c)", "relative_intensity": 12, "raman_active": true, "kinetic_energy": "O 76%, Ge 21%", "motion": "bends GeO₄ groups"}, {"frequency_cm-1": 395, "symmetry": "B3 (∥ a)", "relative_intensity": 5, "raman_active": true, "kinetic_energy": "O 75%, Ge 22%", "motion": "bends GeO₄ groups"}, {"frequency_cm-1": 407, "symmetry": "B2 (∥ b)", "relative_intensity": 6, "raman_active": true, "kinetic_energy": "O 90%", "motion": "bends GeO₄ groups"}, {"frequency_cm-1": 426, "symmetry": "B3 (∥ a)", "relative_intensity": 30, "raman_active": true, "kinetic_energy": "O 88%", "motion": "bends GeO₄ groups"}, {"frequency_cm-1": 669, "symmetry": "B1 (∥ c)", "relative_intensity": 73, "raman_active": true, "kinetic_energy": "O 83%, Ge 17%", "motion": "stretches Ge–O antisymmetrically"}, {"frequency_cm-1": 672, "symmetry": "A", "relative_intensity": null, "raman_active": true, "kinetic_energy": "O 83%, Ge 17%", "motion": "stretches Ge–O antisymmetrically"}, {"frequency_cm-1": 691, "symmetry": "B3 (∥ a)", "relative_intensity": 0, "raman_active": true, "kinetic_energy": "O 86%", "motion": "stretches Ge–O antisymmetrically"}, {"frequency_cm-1": 696, "symmetry": "B2 (∥ b)", "relative_intensity": 73, "raman_active": true, "kinetic_energy": "O 85%", "motion": "stretches Ge–O antisymmetrically"}, {"frequency_cm-1": 706, "symmetry": "B3 (∥ a)", "relative_intensity": 92, "raman_active": true, "kinetic_energy": "O 85%, Ge 15%", "motion": "stretches Ge–O antisymmetrically"}, {"frequency_cm-1": 706, "symmetry": "B2 (∥ b)", "relative_intensity": 100, "raman_active": true, "kinetic_energy": "O 86%", "motion": "stretches Ge–O antisymmetrically"}, {"frequency_cm-1": 707, "symmetry": "A", "relative_intensity": null, "raman_active": true, "kinetic_energy": "O 86%", "motion": "stretches Ge–O antisymmetrically"}, {"frequency_cm-1": 724, "symmetry": "B1 (∥ c)", "relative_intensity": 7, "raman_active": true, "kinetic_energy": "O 86%", "motion": "stretches Ge–O antisymmetrically"}, {"frequency_cm-1": 729, "symmetry": "A", "relative_intensity": null, "raman_active": true, "kinetic_energy": "O 85%", "motion": "stretches Ge–O antisymmetrically"}, {"frequency_cm-1": 736, "symmetry": "B1 (∥ c)", "relative_intensity": 35, "raman_active": true, "kinetic_energy": "O 86%", "motion": "stretches Ge–O antisymmetrically"}, {"frequency_cm-1": 741, "symmetry": "B3 (∥ a)", "relative_intensity": 0, "raman_active": true, "kinetic_energy": "O 85%", "motion": "stretches Ge–O antisymmetrically"}, {"frequency_cm-1": 751, "symmetry": "B2 (∥ b)", "relative_intensity": 18, "raman_active": true, "kinetic_energy": "O 92%", "motion": "stretches Ge–O"}, {"frequency_cm-1": 774, "symmetry": "A", "relative_intensity": null, "raman_active": true, "kinetic_energy": "O 96%", "motion": "stretches Ge–O"}, {"frequency_cm-1": 778, "symmetry": "B1 (∥ c)", "relative_intensity": 8, "raman_active": true, "kinetic_energy": "O 95%", "motion": "stretches Ge–O"}, {"frequency_cm-1": 781, "symmetry": "B3 (∥ a)", "relative_intensity": 23, "raman_active": true, "kinetic_energy": "O 93%", "motion": "stretches Ge–O"}, {"frequency_cm-1": 790, "symmetry": "B2 (∥ b)", "relative_intensity": 0, "raman_active": true, "kinetic_energy": "O 88%", "motion": "stretches Ge–O"}]}, "structure": {"cell": {"a": 6.008, "b": 7.323, "c": 9.966}, "sites": [["Sr", "4a", 0.0209, 0.2484, 0.2075], ["Pb", "4a", 0.0681, 0.4371, 0.592], ["Ge", "4a", 0.0247, 0.9634, 0.587], ["O", "4a", 0.0458, 0.5607, 0.0693], ["O", "4a", 0.1075, 0.7374, 0.5499], ["O", "4a", 0.2114, 0.4898, 0.8082], ["O", "4a", 0.2493, 0.9455, 0.1738]], "relaxed_in": "r²SCAN", "starting_structure": "a calculated one from the Materials Project"}, "ground_state": {"method": "r²SCAN", "program": "dft", "energy_above_hull_meV_per_atom": 0, "magnetic_order": "none"}, "notes_on_the_results": {"notes": ["The second strongest line, at 706 cm⁻¹, is 92% as strong as the strongest, so a small error could make them change places.", "The Born charges, as means over directions and each element's atoms, are 2.60 for Sr, 2.97 for Pb, 3.22 for Ge and −2.20 for O. A line's dipole needn't follow from the mean Born charges, since their principal values run from −3.59 to −1.32 for O."]}, "run_times": {"this_property": ["r²SCAN DFPT Γ-point phonons, permittivity and Born charges with their ground state (28 atoms, 24 k-points, further k-points of its own for the field's response): 2.1 min on 16 vCPUs (Intel Xeon)."]}}